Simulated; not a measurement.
{"formula": "MnCl2·H2O", "space_group": "Pnma", "property": "band gap", "method": {"name": "HSE06, without phonons or spin–orbit coupling", "program": "dft", "known_error": "We have no test on such salts of divalent manganese, and in our tests on ten ionic halides without moments, to which it gave 4 to 6 eV, HSE06 was 1.1 to 2.6 eV narrower than the measured band gap."}, "notes": ["Excitations within a partly filled d shell can absorb light far below this gap.", "Coordinates of k are in the reciprocal axes of the conventional cell.", "The remaining notes are on the crystal's structure and ground state.", "r²SCAN+U+rVV10 can choose the wrong magnetic order, or give one to a crystal that really has none."], "caution": "The crystal's structure or ground state is in some doubt; see the notes after the results.", "structure": {"cell": {"a": 8.958, "b": 3.669, "c": 11.35}, "sites": [["Mn", "4c", 0.1835, 0.25, 0.0193], ["O", "4c", 0.3399, 0.25, 0.1572], ["H", "4c", 0.3136, 0.25, 0.2403], ["H", "4c", 0.4478, 0.25, 0.1496], ["Cl", "4c", 0.1855, 0.25, 0.4085], ["Cl", "4c", 0.4657, 0.25, 0.6287]], "relaxed_in": "r²SCAN+U+rVV10 (U = 1.7 eV on Mn)", "starting_structure": "a measured one, of the deuterated compound, from the Crystallography Open Database"}, "values": {"band_gap_eV": 4.89, "gap_type": "indirect, but nearly direct", "valence_top_at": "zone-boundary point k = (0.5, 0, 0)", "conduction_bottom_at": "Γ", "least_direct_gap_eV": 4.91, "least_direct_gap_at": "zone-boundary point k = (0, 0, 0.5)", "sizes_of_the_largest_moments_within_atomic_spheres_μB": {"Mn": 4.19}}, "ground_state": {"method": "r²SCAN+U+rVV10", "program": "dft", "energy_above_hull_meV_per_atom": 0, "band_gap_eV": 4.13, "magnetic_order": "antiferromagnetic", "kind_of_order_is_decided_in_this_method": false}, "notes_on_the_results": {"notes": ["The remaining notes are on the crystal's structure and ground state.", "The magnetic order is undecided, since the lowest states are too close to rank with confidence.", "The gap depends on the order: in r²SCAN+U+rVV10 and on the same k-points, another state, with a net moment of 5.0 μB per formula unit, has a gap that is 0.05 eV narrower."]}, "run_times": {"this_property": ["HSE06 single point with band energies (24 atoms, 20 k-points, bands at 4 k-points, spin-polarised): 4.5 min on 16 vCPUs (AMD EPYC)."]}}